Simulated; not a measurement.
{"formula": "SrFeO2", "space_group": "P4/mmm", "property": "band gap and magnetic moments under pressure", "method": {"name": "r²SCAN+U (U = 2.5 eV on Fe), from cells of slightly less and more volume with the shape and atoms relaxed, at 0 K", "program": "dft", "known_error": "In our tests of r²SCAN on nine mostly stiff crystals without moments, the gap's dE/d ln V was on average 1.0 eV from the measured one and its dE/dP 7 meV per GPa, though a soft crystal's error per GPa can be many times that, and those tests say nothing of a magnet's slopes."}, "notes": ["The remaining notes are on the crystal's structure and ground state.", "In our tests on oxides, the gap in r²SCAN with a U missed measured ones by 0.5 eV on average, and was about as often too wide as too narrow.", "r²SCAN+U can choose the wrong magnetic order, or give one to a crystal that really has none."], "caution": "The crystal's structure or ground state is in some doubt; see the notes after the results.", "values": {"gap_slope_with_pressure_meV_per_GPa": -22.5, "gap_slope_with_log_volume_eV": 2.45, "least_direct_gap_slope_with_log_volume_eV": 2.87, "log_moment_slope_with_log_volume": 0.1, "hydrostatic_bulk_modulus_GPa": 109}, "structure": {"cell": {"a": 4.006, "c": 3.456}, "sites": [["Sr", "1a", 0, 0, 0], ["Fe", "1d", 0.5, 0.5, 0.5], ["O", "2e", 0, 0.5, 0.5]], "relaxed_in": "r²SCAN+U (U = 2.5 eV on Fe)", "starting_structure": "a measured one from the Crystallography Open Database"}, "ground_state": {"method": "r²SCAN+U", "program": "dft", "energy_above_hull_meV_per_atom": 26, "band_gap_eV": 1.12, "magnetic_order": "antiferromagnetic"}, "notes_on_the_results": {"notes": ["With 2% less and more volume (steps of 0.02 in ln V), and the shape and atoms relaxed, in the same magnetic order, the pressure changes by +2.26 and −2.08 GPa, which is a bulk modulus of 109 GPa. Each 1% of volume changes a by 0.21% and c by 0.57%.", "The r²SCAN+U gap changes by −50 meV when squeezed and by +48 meV when stretched, so dE/d ln V is 2.45 eV and dE/dP is −22.5 meV per GPa.", "The least direct gap changes by −58 meV when squeezed and by +56 meV when stretched, so its dE/d ln V is 2.87 eV and its dE/dP is −26.4 meV per GPa.", "The integral of the spin density's size, which is 0.95 μB per atom, changes by −0.21% when squeezed and by +0.20% when stretched, so d ln m/d ln V is 0.10.", "The remaining notes are on the crystal's structure and ground state.", "The lowest calculated mixture of competing phases rests on the fitted energy of Fe, with which that metal's compounds are usually off by 0.1 eV for each of its atoms, and seldom by over 0.3. Alloys and other metal-rich compounds of Fe are left out in r²SCAN+U, and one of them might lower the mixture."]}, "run_times": {"this_property": ["r²SCAN+U relaxation in a fixed cell, 5 runs (8 atoms, 7×7×7 k-mesh, spin-polarised, 1 step): 6 to 7 s each on 16 vCPUs (AMD EPYC), summing to 33 s.", "r²SCAN+U single point with band energies, 3 runs (8 atoms, 7×7×7 k-mesh, bands at 38 k-points, spin-polarised): 13 to 18 s each on 4 vCPUs (AMD EPYC), summing to 48 s.", "Together these used 12 vCPU-minutes."]}}